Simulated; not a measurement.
{"formula": "CdCm6Si2S14", "space_group": "P3", "property": "orbital make-up of the electronic states", "method": {"name": "r²SCAN, with Löwdin's projections of the states", "program": "our DFT code", "known_error": "In our tests on 61 crystals, our DFT code and VASP agreed within 0.05 eV on a centre and 1 point on a share nine times in ten, but another choice of orbitals often changes a share by 10 to 60% of itself, and typically moves a centre by 0.1 eV, or by 0.3 for an early metal's d and 0.7 for a metal's p."}, "notes": ["Our DFT code projects the states on free atoms' orbitals, made orthogonal by Löwdin's method, and our own script averages over energy, so counts and shares are approximate.", "A shell's centre is the mean energy of the middle 80% of its filled states, over all its element's atoms, and its marks are the means around their 10% and 90% points. Its count includes its share of the bonds, so a formally empty shell has one too.", "In our tests against measurement (in arXiv:1505.05245 and arXiv:2007.11150), r²SCAN put the d states of Zn and Cd 1.6 to 3.2 eV too high.", "Energies are from the valence-band top, and states are counted down to −12 eV, or −17 for Cd 4d, Cm 6d, Si 3p and S 3p. A shell may have gaps between its marks, so its centre is a mean and needn't be a level. Weight in a distant band can pull a mark far out, and the centre too.", "In reality the 5f states of Cm are much changed by spin–orbit coupling and by correlation, which are left out, so their figures are only a rough guide.", "The shares of the highest filled and the lowest empty state are means over any states that are degenerate with them. Those within 0.3 eV can differ, since a flatter band nearby can outweigh that state.", "The rest of the states lies in shells that aren't named, such as most elements' outer s, or in no orbital, as between the atoms. Most metals' empty p shells aren't projected on, so their neighbours' counts and shares take in part of that weight.", "The d shell of Cm is wide enough to take in part of the neighbours' states, so its weight in the filled states can be too high.", "The remaining notes are on the crystal's structure and ground state.", "Nearly all the compounds of Cm from which the hull is built are copies of like elements' compounds, so a missing competing phase is likelier than usual.", "The gap in r²SCAN is typically 20 to 30% too narrow, by our tests.", "r²SCAN can choose the wrong magnetic order, or give one to a crystal that really has none."], "values": {"filled_shells": {"Cd 4d": {"electrons_per_atom": 10.0, "centre_eV": -7.82, "lower_mark_eV": -7.9, "upper_mark_eV": -7.5}, "Cm 6d": {"electrons_per_atom": 1.8, "centre_eV": null, "lower_mark_eV": null, "upper_mark_eV": -1.0}, "Cm 5f": {"electrons_per_atom": 7.1, "centre_eV": -2.47, "lower_mark_eV": -2.9, "upper_mark_eV": -1.7}, "Si 3p": {"electrons_per_atom": 2.1, "centre_eV": null, "lower_mark_eV": null, "upper_mark_eV": -2.7}, "S 3p": {"electrons_per_atom": 4.7, "centre_eV": -2.22, "lower_mark_eV": -4.6, "upper_mark_eV": -0.5}}, "shares_within_0.3_eV_of_the_valence_band_top_percent": {"S 3p": 86, "Cm 5f": 6, "Cm 6d": 4, "Cd 4d": 2, "the rest": 3}, "shares_within_0.3_eV_of_the_conduction_band_bottom_percent": {"Cm 5f": 55, "Cm 6d": 33, "S 3p": 3, "Si 3p": 1, "the rest": 8}, "shares_of_the_highest_filled_state_percent": {"S 3p": 89, "Cm 6d": 3, "Cm 5f": 3, "Cd 4d": 2, "the rest": 3}, "shares_of_the_lowest_empty_state_percent": {"Cm 6d": 60, "Cm 5f": 23, "S 3p": 3, "Si 3p": 2, "the rest": 11}}, "structure": {"cell": {"a": 10.126, "c": 5.695}, "sites": [["Cd", "1a", 0, 0, 0.0039], ["Cm", "3d", 0.1247, 0.358, 0.2444], ["Cm", "3d", 0.3581, 0.2329, 0.7386], ["Si", "1b", "1/3", "2/3", 0.6566], ["Si", "1c", "2/3", "1/3", 0.149], ["S", "1b", "1/3", "2/3", 0.0243], ["S", "1c", "2/3", "1/3", 0.5175], ["S", "3d", 0.0906, 0.2567, 0.7649], ["S", "3d", 0.112, 0.5887, 0.5099], ["S", "3d", 0.2558, 0.1675, 0.2558], ["S", "3d", 0.5232, 0.1117, 0.0045]], "relaxed_in": "r²SCAN", "starting_structure": "a guess, made by putting other elements into another crystal's structure, with its cell estimated from like compounds, by learned potentials and a fit to DFT's volumes"}, "ground_state": {"method": "r²SCAN", "program": "our DFT code", "energy_above_hull_meV_per_atom": 0, "magnetic_order": "ferrimagnetic"}, "notes_on_the_results": {"notes": ["Part of Cm 6d lies far down, among the s bands, which pull its lower mark down to −12.0 eV, and can pull its centre too, which comes out at −3.93 eV, so neither is given as a value.", "Part of Si 3p lies far down, among the s bands, which pull its lower mark down to −12.6 eV, and can pull its centre too, which comes out at −6.90 eV, so neither is given as a value.", "The remaining notes are on the crystal's structure and ground state.", "Its opposed Cm moments are equal, as in an antiferromagnet, and it counts as ferrimagnetic only because no symmetry relates their sites."]}, "run_times": {"this_property": ["Our DFT code, r²SCAN single point with density of states (23 atoms, 45 k-points, 490-point k-mesh for the density of states, spin-polarised): 6.0 min on 16 vCPUs (Intel Xeon)."]}}